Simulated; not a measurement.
{"formula": "CeInTe2", "space_group": "R-3m", "property": "orbital make-up of the electronic states", "method": {"name": "r²SCAN+rVV10, with Löwdin's projections of the states", "program": "our DFT code", "known_error": "In our tests on 61 crystals, our DFT code and VASP agreed within 0.05 eV on a centre and 1 point on a share nine times in ten, but another choice of orbitals often changes a share by 10 to 60% of itself, and typically moves a centre by 0.1 eV, or by 0.3 for an early metal's d and 0.7 for a metal's p."}, "notes": ["Our DFT code projects the states on free atoms' orbitals, made orthogonal by Löwdin's method, and our own script averages over energy, so counts and shares are approximate.", "A shell's centre is the mean energy of the middle 80% of its filled states, over all its element's atoms, and its marks are the means around their 10% and 90% points. Its count includes its share of the bonds, so a formally empty shell has one too.", "Energies are from the valence-band top, and states are counted down to −12 eV, or −17 for Ce 5d, In 5s, In 5p, Te 5s and Te 5p. A shell may have gaps between its marks, so its centre is a mean and needn't be a level. Weight in a distant band can pull a mark far out, and the centre too.", "The shares of the highest filled and the lowest empty state are means over any states that are degenerate with them. Those within 0.3 eV can differ, since a flatter band nearby can outweigh that state.", "The rest of the states lies in shells that aren't named, such as most elements' outer s, or in no orbital, as between the atoms. Most metals' empty p shells aren't projected on, so their neighbours' counts and shares take in part of that weight.", "The d shell of Ce is wide enough to take in part of the neighbours' states, so its weight in the filled states can be too high.", "These states are calculated without spin–orbit coupling, which would split Ce 4f, In 5p and Te 5p.", "The remaining notes are on the crystal's structure and ground state.", "r²SCAN leaves the 4f electron of trivalent Ce at the Fermi level, which can make an insulator a metal. A partly filled 4f shell has several states in r²SCAN, and a calculation can end in one that is up to 0.1 eV per atom above the lowest.", "Beside the open 4f shell of trivalent Ce, Eu or Yb, the gap in r²SCAN+rVV10 usually opens at the 4f levels, and was 4 to 8 times too narrow in our tests on five oxides.", "r²SCAN+rVV10 can choose the wrong magnetic order, or give one to a crystal that really has none."], "values": {"filled_shells": {"Ce 5d": {"electrons_per_atom": 1.8, "centre_eV": null, "lower_mark_eV": null, "upper_mark_eV": -1.3}, "Ce 4f": {"electrons_per_atom": 1.2, "centre_eV": -0.55, "lower_mark_eV": -1.8, "upper_mark_eV": -0.4}, "In 5s": {"electrons_per_atom": 1.9, "centre_eV": -3.74, "lower_mark_eV": -5.5, "upper_mark_eV": -1.0}, "In 5p": {"electrons_per_atom": 1.1, "centre_eV": null, "lower_mark_eV": null, "upper_mark_eV": -2.3}, "Te 5s": {"electrons_per_atom": 1.7, "centre_eV": -11.19, "lower_mark_eV": -11.5, "upper_mark_eV": -10.2}, "Te 5p": {"electrons_per_atom": 4.4, "centre_eV": -2.75, "lower_mark_eV": -4.4, "upper_mark_eV": -1.6}}, "shares_within_0.3_eV_of_the_valence_band_top_percent": {"Te 5p": 36, "Ce 4f": 29, "In 5s": 26, "Ce 5d": 3, "Te 5s": 3, "In 5p": 1, "the rest": 1}, "shares_within_0.3_eV_of_the_conduction_band_bottom_percent": {"Ce 4f": 88, "Ce 5d": 7, "Te 5p": 2, "In 5p": 2, "the rest": 1}, "shares_of_the_highest_filled_state_percent": {"Ce 4f": 39, "Te 5p": 33, "In 5s": 24, "Te 5s": 2, "the rest": 1}, "shares_of_the_lowest_empty_state_percent": {"Ce 4f": 92, "Ce 5d": 5, "In 5p": 1, "the rest": 1}}, "structure": {"cell": {"a": 4.544, "c": 24.043}, "sites": [["Ce", "3a", 0, 0, 0], ["In", "3b", 0, 0, 0.5], ["Te", "6c", 0, 0, 0.257]], "relaxed_in": "r²SCAN+rVV10", "starting_structure": "a calculated one from the Alexandria database"}, "ground_state": {"method": "r²SCAN+rVV10", "program": "our DFT code", "energy_above_hull_meV_per_atom": 57, "magnetic_order": "antiferromagnetic"}, "notes_on_the_results": {"notes": ["Part of Ce 5d lies far down, among the s bands, which pull its lower mark down to −9.5 eV, and can pull its centre too, which comes out at −3.21 eV, so neither is given as a value.", "Part of In 5p lies far down, among the s bands, which pull its lower mark down to −11.2 eV, and can pull its centre too, which comes out at −4.38 eV, so neither is given as a value."]}, "run_times": {"this_property": ["Our DFT code, r²SCAN+rVV10 single point with density of states (8 atoms, 196 k-points, 1,183-point k-mesh for the density of states, spin-polarised): 99 s on 16 vCPUs (Intel Xeon)."]}}